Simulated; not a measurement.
{"formula": "YMgZnGa", "space_group": "F-43m", "property": "orbital make-up of the electronic states", "method": {"name": "r²SCAN, with Löwdin's projections of the states", "program": "our DFT code", "known_error": "In our tests on 61 crystals, our DFT code and VASP agreed within 0.05 eV on a centre and 1 point on a share nine times in ten, but another choice of orbitals often changes a share by 10 to 60% of itself, and typically moves a centre by 0.1 eV, or by 0.3 for an early metal's d and 0.7 for a metal's p."}, "notes": ["Our DFT code projects the states on free atoms' orbitals, made orthogonal by Löwdin's method, and our own script averages over energy, so counts and shares are approximate.", "A shell's centre is the mean energy of the middle 80% of its filled states, over all its element's atoms, and its marks are the means around their 10% and 90% points. Its count includes its share of the bonds, so a formally empty shell has one too.", "In our tests against measurement (in arXiv:1505.05245 and arXiv:2007.11150), r²SCAN put the d states of Zn and Cd 1.6 to 3.2 eV too high.", "Energies are from the Fermi level, and states are counted down to −17 eV. A shell may have gaps between its marks, so its centre is a mean and needn't be a level. Weight in a distant band can pull a mark far out, and the centre too.", "Densities of states are of both spins, and are converged to about 5%, except beside narrow peaks and in dips. Those at the Fermi level are averaged over about 0.1 eV, so beside a steep edge they take in its tail.", "The rest of the states lies in shells that aren't named, such as most elements' outer s, or in no orbital, as between the atoms. Most metals' empty p shells aren't projected on, so their neighbours' counts and shares take in part of that weight.", "The d shell of Y is wide enough to take in part of the neighbours' states, so its weight in the filled states and at the Fermi level can be too high."], "structure": {"cell": {"a": 6.835}, "sites": [["Y", "4a", 0, 0, 0], ["Mg", "4b", 0.5, 0.5, 0.5], ["Zn", "4c", 0.25, 0.25, 0.25], ["Ga", "4d", 0.75, 0.75, 0.75]], "relaxed_in": "r²SCAN", "starting_structure": "a calculated one from the Alexandria database"}, "values": {"filled_shells": {"Y 4d": {"electrons_per_atom": 2.7, "centre_eV": -2.66, "lower_mark_eV": -6.1, "upper_mark_eV": -0.6}, "Zn 3d": {"electrons_per_atom": 10.0, "centre_eV": -7.83, "lower_mark_eV": -8.0, "upper_mark_eV": -7.7}, "Ga 4s": {"electrons_per_atom": 1.4, "centre_eV": -6.81, "lower_mark_eV": -8.3, "upper_mark_eV": -3.9}, "Ga 4p": {"electrons_per_atom": 2.9, "centre_eV": -2.65, "lower_mark_eV": -5.6, "upper_mark_eV": -0.9}}, "states_at_the_fermi_level_per_eV_per_atom": 0.24, "mean_states_per_eV_per_atom_in_ranges_from_the_fermi_level": {"−1.5 to 0 eV": 0.28, "−0.3 to 0 eV": 0.19, "0 to 0.3 eV": 0.28, "0 to 1.5 eV": 0.48}, "shares_at_the_fermi_level_percent": {"Y 4d": 42, "Ga 4p": 17, "Ga 4s": 5, "the rest": 36}, "states_at_the_fermi_level_per_eV_per_atom_of_its_element": {"Y 4d": 0.4, "Zn 3d": 0.004, "Ga 4s": 0.051, "Ga 4p": 0.16}}, "ground_state": {"method": "r²SCAN", "program": "our DFT code", "energy_above_hull_meV_per_atom": 93, "magnetic_order": "none"}, "notes_on_the_results": {"notes": ["Within 1.5 eV of the Fermi level the density of states, per eV and atom and averaged over about 0.1 eV, is highest (0.81) at the upper end of that range. Within 1.5 eV of the Fermi level it is lowest (0.17) at −0.25 eV."]}, "run_times": {"this_property": ["Our DFT code, r²SCAN single point with density of states (4 atoms, 9×9×9 k-mesh, 17×17×17 k-mesh for the density of states): 16 s on 4 vCPUs (AMD EPYC)."]}}